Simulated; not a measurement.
{"formula": "C3H7N2NaO5", "space_group": "P2_12_12_1", "property": "electric field gradients and quadrupole couplings", "method": {"name": "r²SCAN+rVV10", "program": "dft", "known_error": "In our tests on 74 crystals, 83 quadrupole couplings of various elements lay typically 10% from the measured ones, and within 25% four times in five, though small ones can be far off."}, "notes": ["The gradients are for atoms at rest. Vzz is the tensor's principal value of largest size. A coupling is the size of eQVzz/h, for the isotope's tabulated quadrupole moment Q (Stone, IAEA, INDC(NDS)-0833, 2021). A site's number counts its element's sites in the structure's order.", "Our tests had no ²H, and no ¹⁴N in a molecule. Where water or a CH₃, NH₃ or NH₄ group turns, a measured coupling is an average, and can be far smaller.", "The remaining notes are on the crystal's structure and ground state.", "The gap in r²SCAN+rVV10 is typically 20 to 30% too narrow, by our tests."], "caution": "Some of these results are doubtful; see the notes after them.", "structure": {"cell": {"a": 5.304, "b": 8.932, "c": 13.445}, "sites": [["Na", "4a", 0.2457, 0.0435, 0.2626], ["C", "4a", 0.1361, 0.9457, 0.0097], ["C", "4a", 0.1494, 0.4551, 0.5022], ["C", "4a", 0.2291, 0.6158, 0.5216], ["O", "4a", 0.0366, 0.7754, 0.2653], ["O", "4a", 0.0541, 0.2179, 0.7579], ["O", "4a", 0.2248, 0.9767, 0.094], ["O", "4a", 0.2354, 0.0888, 0.4343], ["O", "4a", 0.2519, 0.428, 0.7354], ["N", "4a", 0.2258, 0.6012, 0.9108], ["N", "4a", 0.2431, 0.7107, 0.253], ["H", "4a", 0.0337, 0.5729, 0.9109], ["H", "4a", 0.069, 0.3808, 0.0353], ["H", "4a", 0.1334, 0.6595, 0.5871], ["H", "4a", 0.1828, 0.6862, 0.4577], ["H", "4a", 0.2098, 0.3844, 0.5637], ["H", "4a", 0.1958, 0.4453, 0.3482], ["H", "4a", 0.2413, 0.7162, 0.906]], "relaxed_in": "r²SCAN+rVV10", "starting_structure": "a measured one from the Crystallography Open Database"}, "values": {"sites": {"Na": {"Vzz_1e21_V_per_m2": -0.8, "asymmetry": 0.46, "Vzz_axis": "towards a neighbouring O", "isotope": "23Na", "quadrupole_coupling_size_MHz": 2.01, "highest_NQR_line_MHz": 1.04}, "C1": {"Vzz_1e21_V_per_m2": 3.95, "asymmetry": 0.29}, "C2": {"Vzz_1e21_V_per_m2": 3.43, "asymmetry": 0.17}, "C3": {"Vzz_1e21_V_per_m2": 1.35, "asymmetry": 0.35}, "O1": {"Vzz_1e21_V_per_m2": 21.2, "asymmetry": 0.87, "isotope": "17O", "quadrupole_coupling_size_MHz": 13.1, "highest_NQR_line_MHz": 3.54}, "O2": {"Vzz_1e21_V_per_m2": 21.3, "asymmetry": 0.85, "isotope": "17O", "quadrupole_coupling_size_MHz": 13.2, "highest_NQR_line_MHz": 3.57}, "O3": {"Vzz_1e21_V_per_m2": -12.1, "asymmetry": 0.55, "isotope": "17O", "quadrupole_coupling_size_MHz": 7.47, "highest_NQR_line_MHz": 2.13}, "O4": {"Vzz_1e21_V_per_m2": -13.8, "asymmetry": 0.46, "isotope": "17O", "quadrupole_coupling_size_MHz": 8.55, "highest_NQR_line_MHz": 2.47}, "O5": {"Vzz_1e21_V_per_m2": 21.7, "asymmetry": 0.78, "isotope": "17O", "quadrupole_coupling_size_MHz": 13.5, "highest_NQR_line_MHz": 3.69}, "N1": {"Vzz_1e21_V_per_m2": 2.41, "asymmetry": 0.48, "isotope": "14N", "quadrupole_coupling_size_MHz": 1.19, "highest_NQR_line_MHz": 1.03}, "N2": {"Vzz_1e21_V_per_m2": 0.193, "asymmetry": 0.78, "isotope": "14N", "quadrupole_coupling_size_MHz": 0.095, "highest_NQR_line_MHz": 0.09}, "H1": {"Vzz_1e21_V_per_m2": 2.14, "asymmetry": 0.02, "isotope": "2H", "quadrupole_coupling_size_MHz": 0.148, "highest_NQR_line_MHz": 0.111}, "H2": {"Vzz_1e21_V_per_m2": 2.83, "asymmetry": 0.04, "isotope": "2H", "quadrupole_coupling_size_MHz": 0.195, "highest_NQR_line_MHz": 0.148}, "H3": {"Vzz_1e21_V_per_m2": 2.75, "asymmetry": 0.04, "isotope": "2H", "quadrupole_coupling_size_MHz": 0.19, "highest_NQR_line_MHz": 0.144}, "H4": {"Vzz_1e21_V_per_m2": 2.78, "asymmetry": 0.04, "isotope": "2H", "quadrupole_coupling_size_MHz": 0.192, "highest_NQR_line_MHz": 0.146}, "H5": {"Vzz_1e21_V_per_m2": 2.73, "asymmetry": 0.06, "isotope": "2H", "quadrupole_coupling_size_MHz": 0.189, "highest_NQR_line_MHz": 0.144}, "H6": {"Vzz_1e21_V_per_m2": 2.98, "asymmetry": 0.05, "isotope": "2H", "quadrupole_coupling_size_MHz": 0.206, "highest_NQR_line_MHz": 0.157}, "H7": {"Vzz_1e21_V_per_m2": 2.66, "asymmetry": 0.03, "isotope": "2H", "quadrupole_coupling_size_MHz": 0.184, "highest_NQR_line_MHz": 0.139}}}, "ground_state": {"method": "r²SCAN+rVV10", "program": "dft", "energy_above_hull_meV_per_atom": 318, "magnetic_order": "none"}, "notes_on_the_results": {"notes": ["Where the asymmetry is near 1, Vzz's sign and axis say little."]}, "run_times": {"this_property": ["r²SCAN+rVV10 single point with electric field gradients (72 atoms, 60 k-points): 40 s on 16 vCPUs (AMD EPYC)."]}}